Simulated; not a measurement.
{"what": "Modifying a surface, as before an etch: added HCl, on hydroxylated bixbyite Y₂O₃(111), with 3.1 bridging OH per nm²", "coverage": "1 HCl molecule in the cell, which is 0.5 per nm², or 1 for each (1×1) cell of the unreconstructed face", "series": "The coverage changes, through 1, 2, 4, 6 and 8 in the cell.", "method": "Plane-wave PAW DFT in our DFT code, with a smooth cutoff centred on 570 eV, a Γ-centred 2×2 mesh, a dipole correction, and Gaussian smearing of 0.02 eV, extrapolated to zero. Slabs and gases were relaxed in r²SCAN+rVV10. RPBE, rev-vdW-DF2 and HSE06 are single points on the r²SCAN+rVV10 structures and lattice, and of those only rev-vdW-DF2 has dispersion. The cell keeps the untreated lattice, so a modified layer can be strained. Energies have no zero-point, thermal or spin–orbit terms, and none is a barrier. Each slab's energy had a search for lower electronic states, spin-polarised ones included (a lighter one in HSE06). Each gas is the lowest of a few shapes, in each functional's own lowest spin, which needn't be the measured ground state.", "starting_surface": "Y₄₈H₁₂O₇₈, over 194.0 Å². The slab was cut from the bulk crystal, with 3 trilayers, of which the lowest is held. Water was split on it, at places that were sought with the learned potential PET-MAD and ranked in r²SCAN+rVV10. Its back has the same ending, which is held too.", "search": "Basin hopping with short anneals, on the learned potentials PET-MAD-XS and PET-MAD-S (1.6), which have no spin, tried 5,501 structures, with the added atoms on the surface, in its bonds and beneath it. The lowest structures at a neighbouring coverage (after a further search) and with other added elements were also tried here, first on a learned potential. The surface's own atoms could move, but none was added or lost. A structure didn't count if a molecule had come off (but for a hydride that hydrogen bonds hold), if two like added atoms had bonded, if one lay among the held atoms, or if it stood over 6 Å above the starting top. DFT calculated 16 of them and relaxed 15, with PET-MAD-S choosing the optimiser's steps. The lowest in this cell needn't be the real surface's form, nor one that it can reach.", "known_errors": "This surface's values haven't been checked against measurements. On elemental metals, r²SCAN+rVV10 overbound 14 measured adatoms by a mean 12% of their bonds (0.41 eV), and RPBE erred by 5%. Against nine measured enthalpies of reactions among main-group gases, the bare electronic energies were off by a mean 2% (0.16 eV) in r²SCAN+rVV10, 8% in RPBE, 5% in rev-vdW-DF2 and 2% in HSE06. Against four of tungsten's fluorides, which also lack spin–orbit coupling, r²SCAN+rVV10 overbound by a mean 7% (0.9 eV). Removal energies haven't been checked against measurements, and aren't etch rates. They can jump by several eV between coverages, with how well the hole heals. Of about 1,600 whose remaining atoms another calculation also reached, a fifth were over 10% lower with the rest in its lowest known form. RPBE's removal energies can be far below the others'. In one test each on Si, TiN and HfO₂, relaxing the slabs in RPBE at its own volume raised them by 1, 5 and 19% (up to 0.65 eV), which closed under a fifth of that difference. A second search, twice as hard and from another seed, ended over 0.05 eV a cell above or below the first in 3 of 78 plain overlayers, and in 33 of 76 rebuilt layers. Those 33 differed by a median 3% of the mean reaction energy (0.04 eV), and four by over 10%. On the same structures and one k-point, VASP differed from our DFT code by a mean 0.7% in both 173 reaction energies (0.01 eV) and 100 removal energies (0.03 eV).", "lowest_structure_in_r²SCAN+rVV10": "The added atoms lie on the surface, and break none of its back bonds. Still whole: 0 of the 1 HCl.", "reaction_energies_eV (negative is downhill)": [{"reaction": "HCl(g) → HCl(surface, split or whole)", "mean_from_the_starting_surface": {"r²SCAN+rVV10": -2.96, "RPBE": -2.18, "rev-vdW-DF2": -2.66, "HSE06": -2.66}, "methods_on_its_sign": "they agree"}], "taking_off_an_atom": {"about": "The energy to take one atom of the surface into the gas, alone or with ligands from within 5 Å. PET-MAD-S ranked up to 12 unlike atoms that have enough within that reach, mostly with only their own and the nearest others, and DFT relaxed what the easiest of those left behind. That had no further search, so each value is an upper bound on its reaction's energy in this cell. A lone atom was taken from a modified site. Bonds and moves are net changes, since a like atom can drop into the hole. Only these products were tried.", "from_this_surface": [{"leaves_as": "H₂O(g)", "its_unpaired_electrons_in_r²SCAN+rVV10": 0, "energy_eV": {"r²SCAN+rVV10": 2.2, "RPBE": 1.61, "rev-vdW-DF2": 2.0, "HSE06": 1.89}, "methods_on_the_sign": "they agree", "bonds_cut": {"Y–O": 3, "O–H": 1}, "its_ligands": "It had 1 of its 2 ligands, and took 1 from other atoms.", "atoms_tried": 12, "largest_move_of_the_rest_Å": 0.34, "with_the_rest_in_its_lowest_known_form": {"about": "Another calculation reached a lower structure of the remaining atoms, as the surface with OH replaced by Cl (1 in the cell). Getting there from this one may take several hops, which weren't calculated.", "energy_eV": {"r²SCAN+rVV10": 1.86, "RPBE": 1.25, "rev-vdW-DF2": 1.67, "HSE06": 1.55}}}]}, "the_modified_layer": {"about": "All in r²SCAN+rVV10, as means over each group. For the surface's own atoms, two numbers are the values before and after the modification. Bonds are judged by distance. A back bond joins two of the starting surface's atoms, other than H and terminal groups, and counts as broken once it's 25% longer or another atom has gone into it. ICOHP (more negative for a stronger covalent bond, and not a bond energy) and the bond order ICOBI come from our DFT code's own, still provisional projection, and compare only between bonds of the same elements. Bader's charges are left out where their basins are in doubt. Löwdin's depend on the projection, and show only trends. An H on an anion can lie near enough to Y to count as bonded to it, here and in the removals, which is only a contact.", "added_atoms": [{"atoms": "1 Cl, bonded to 3 Y", "height_over_those_Å": 1.93, "Bader_charge_e": -0.83, "Löwdin_charge_e": -0.48, "Cl–Y": {"length_Å": 2.985, "ICOHP_eV": -1.8, "ICOBI": 0.27}}, {"atoms": "1 H, bonded to 1 O", "height_over_those_Å": 0.9, "Bader_charge_e": 0.56, "Löwdin_charge_e": 0.39, "H–O": {"length_Å": 0.964, "ICOHP_eV": -9.36, "ICOBI": 0.82}}], "lowest_and_highest_added_atom_over_the_starting_top_Å": [-0.6, -0.5], "mean_distance_to_the_nearest_like_added_atom_Å": {"Cl": 14.97, "H": 14.97}, "the_surface's_atoms": [{"atoms": "1 O, bonded to 1 H of the added atoms", "rise_Å": 0.28, "Bader_charge_e": [-1.46, -1.36], "change_of_Löwdin_charge_e": 0.0, "back_bonds_an_atom": {"before": 3.0, "kept": 3.0}, "kept_back_bonds": {"to": "Y", "length_Å": [2.211, 2.444], "ICOHP_eV": [-4.42, -2.54], "ICOBI": [0.611, 0.308]}}, {"atoms": "3 Y, bonded to 1 Cl of the added atoms", "rise_Å": 0.07, "Bader_charge_e": [2.21, 2.23], "change_of_Löwdin_charge_e": 0.0, "back_bonds_an_atom": {"before": 6.0, "kept": 6.0}, "kept_back_bonds": {"to": "O", "length_Å": [2.345, 2.378], "ICOHP_eV": [-3.33, -3.09], "ICOBI": [0.458, 0.418]}}], "broken_back_bonds_in_the_cell": 0}, "levels_eV": {"about": "The edges are the highest filled and lowest empty levels on the mesh, from the vacuum over the top face. The whole slab's are often states of its untreated back, so the upper half's take only levels with a third or more of their weight above about the starting slab's middle, and can jump by 1 eV or more as a level crosses that share. They are a thin slab's, which may be surface states, and aren't the bulk's ionisation energy or electron affinity.", "edges": {"r²SCAN+rVV10": {"before": {"whole_slab": [-5.11, -1.26], "upper_half": [-5.11, -1.26]}, "after": {"whole_slab": [-5.41, -1.5], "upper_half": [-5.44, -1.18]}}, "HSE06": {"before": {"whole_slab": [-5.78, -1.14], "upper_half": [-5.78, -1.14]}, "after": {"whole_slab": [-6.09, -1.39], "upper_half": [-6.11, -1.11]}}}, "rise_of_the_vacuum_level_over_the_held_atoms'_potential": {"r²SCAN+rVV10": 0.3, "RPBE": 0.3, "rev-vdW-DF2": 0.28, "HSE06": 0.31}}, "other_structures": {"others_that_r²SCAN+rVV10_relaxed_to_within_0.01_to_0.2_eV_a_cell": 8, "some_with_other_sites_or_bonds (which needn't be the next lowest)": [{"r²SCAN+rVV10_energy_above_this_one_eV_a_cell": 0.14, "added_atoms": "1 Cl bonded to 3 Y; 1 H bonded to 1 O. Broken bonds of the surface's own: 2. New ones: 2."}]}, "structure": {"about": "Relaxed in r²SCAN+rVV10, in Cartesian Å, and without its 89 deepest atoms.", "cell": [[14.966, 0.0, 0.0], [-7.483, 12.961, 0.0], [0.0, 0.0, 30.0]], "added": ["Cl 0.02 8.66 12.15", "H 4.39 8.47 12.05"], "others": ["H -3.74 8.68 12.64", "H 1.78 5.44 12.61", "H 1.84 11.76 12.60", "H 5.87 11.76 12.50", "H -5.57 12.20 12.49", "H -2.23 4.98 12.11", "O -4.01 8.65 11.72", "O 1.89 5.24 11.68", "O 1.98 11.96 11.67", "O -5.69 11.97 11.56", "O 5.73 11.89 11.56", "O -0.05 2.04 11.33", "O -2.08 5.21 11.19", "O 4.04 8.55 11.16", "O 11.36 2.33 11.10", "O 7.21 8.67 11.09", "O 3.78 1.95 11.09", "O 5.67 5.48 10.94", "O 9.38 5.28 10.93", "O 7.34 2.20 10.91", "O -1.94 12.13 10.86", "Y 1.84 3.03 10.61", "Y 11.30 0.14 10.59", "Y 9.16 9.75 10.58", "Y 5.42 3.29 10.55", "Y 7.60 6.56 10.54", "Y 9.35 3.05 10.54", "Y 0.07 12.92 10.41", "Y 11.12 6.66 10.39", "Y 3.62 6.28 10.38", "Y 0.01 0.10 10.37", "Y -1.67 3.03 10.24", "Y 2.03 9.69 10.22", "Y -0.11 6.40 10.22", "Y -1.90 9.97 10.22", "Y -3.87 12.88 10.21", "Y 5.70 9.96 10.15", "O -1.93 7.72 9.81", "O 1.76 7.46 9.79", "O 0.20 10.73 9.76", "O 3.75 11.06 9.59", "O 9.54 0.83 9.59", "O 9.43 7.85 9.58", "O 0.23 4.27 9.57", "O 3.40 4.25 9.57", "O -4.03 10.61 9.56", "O 7.59 10.97 9.36", "O 13.14 0.85 9.34", "O 1.68 1.06 9.31"]}, "run_times": ["r²SCAN+rVV10 relaxation of the starting surface in our DFT code, with other functionals' single points (138 atoms): 993 s on 16 vCPUs (AMD EPYC).", "r²SCAN+rVV10 relaxations of a gas in our DFT code, with other functionals' single points, 2 runs (2 to 3 atoms): 291 to 800 s each on 8 vCPUs (AMD EPYC).", "r²SCAN+rVV10 relaxations with the treatment undone, in our DFT code (138 atoms): 180 s on 16 vCPUs (Intel Xeon 6975P-C).", "HSE06 single points in our DFT code, from r²SCAN+rVV10's states, 2 runs (137 to 138 atoms): 5,564 to 7,649 s each on 32 vCPUs (AMD EPYC 9755, Intel Xeon).", "basin hopping on the learned potentials PET-MAD-XS and PET-MAD-S (1.6), 3 runs (140 atoms): 1,209 to 1,922 s each on 16 vCPUs (AMD EPYC).", "r²SCAN+rVV10 relaxations of a coverage's candidates in our DFT code, with other functionals' single points (140 atoms): 6,923 s on 16 vCPUs (AMD EPYC 9755).", "relaxations with a learned potential, and not DFT, 2 runs (140 atoms): 1 to 3 s each on one shared H100.", "r²SCAN+rVV10 relaxations of the surfaces that products leave behind, in our DFT code, with other functionals' single points (137 atoms): 1,307 s on 16 vCPUs (AMD EPYC)."]}